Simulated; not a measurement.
{"formula": "YVO4", "space_group": "I4_1/a", "property": "band gap under pressure", "method": {"name": "r²SCAN, from cells of slightly less and more volume with the shape and atoms relaxed, at 0 K", "program": "dft", "known_error": "In our tests of r²SCAN on nine mostly stiff crystals without moments, the gap's dE/d ln V was on average 1.0 eV from the measured one and its dE/dP 7 meV per GPa, though a soft crystal's error per GPa can be many times that."}, "notes": ["The remaining notes are on the crystal's structure and ground state.", "A real form can lie above another if it is made at high pressure or temperature. DFT can also misrank two forms, as r²SCAN puts rutile above anatase, and hcp Co above bcc.", "In our tests on thirteen oxides of pentavalent V, the gap in r²SCAN was from 13% narrower than the measured one to 30% wider, and more often wider."], "caution": "Some of these results are doubtful; see the notes after them.", "structure": {"origin_choice": 2, "cell": {"a": 5.027, "c": 11.205}, "sites": [["Y", "4a", 0, 0.25, 0.125], ["V", "4b", 0, 0.25, 0.625], ["O", "16f", 0.1447, 0.0034, 0.2946]], "relaxed_in": "r²SCAN", "starting_structure": "a calculated one from the Materials Project"}, "values": {"gap_slope_with_pressure_meV_per_GPa": 4.4, "gap_slope_with_log_volume_eV": -0.68, "least_direct_gap_slope_with_log_volume_eV": -0.68, "hydrostatic_bulk_modulus_GPa": 155}, "measured": ["The measured bulk modulus is 138 ± 8 GPa, at room temperature, by high-pressure x-ray diffraction, on a powder (quoted by Errandonea and Garg, arXiv:1805.12418, 2018).", "Crystals usually soften as they warm, so a modulus that is measured at room temperature tends to lie below the true one at 0 K.", "Measured: bulk modulus 138 GPa (powder, high-pressure XRD).", "Measured on YVO4 (I41/amd): pressure slope of the gap 18.7 meV/GPa (by optical absorption, on a single crystal)."], "ground_state": {"method": "r²SCAN", "program": "dft", "energy_above_hull_meV_per_atom": 23, "band_gap_eV": 3.18, "magnetic_order": "none"}, "notes_on_the_results": {"notes": ["With 2% less and more volume (steps of 0.02 in ln V), and the shape and atoms relaxed, the pressure changes by +3.23 and −2.96 GPa, which is a bulk modulus of 155 GPa. Each 1% of volume changes a by 0.29% and c by 0.42%.", "The r²SCAN gap changes by +15 meV when squeezed and by −13 meV when stretched, so dE/d ln V is −0.68 eV and dE/dP is 4.4 meV per GPa.", "The gap stays direct, so the least direct gap has nearly the same slope.", "A slope of under 1 eV in the volume is within the method's error, so even its sign is unsure.", "The remaining notes are on the crystal's structure and ground state.", "The crystal lies 23 meV per atom above another structure of this formula, a measured one (COD 9009764) in space group I4_1/amd."]}, "run_times": {"this_property": ["r²SCAN relaxation in a fixed cell, 5 runs (12 atoms, 256 k-points): from 8 s (2 steps) to 23 s (4 steps) on 16 vCPUs (AMD EPYC), summing to 73 s.", "r²SCAN single point with band energies, 3 runs (12 atoms, 75 k-points, bands at 24 k-points): 7 s each on 4 vCPUs, summing to 21 s.", "Together these used 21 vCPU-minutes."]}}